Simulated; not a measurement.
{"formula": "Sr3B2S6", "space_group": "C2/c", "property": "surface energy and band edges", "of": {"face": "(1 0 -1)", "termination": "S, with Sr at 0.17 Å beneath it as cut"}, "method": {"name": "r²SCAN on a slab, with HSE06 for the band edges that are marked so", "program": "dft", "known_error": "In our tests on ten faces, ionisation energies were on average 0.4 eV off in HSE06 and 0.8 in r²SCAN, and up to 1.1 and 1.7 too low (MgO), and seven faces' affinities 0.3 and 0.4 eV off on average, and up to 0.9 and 1.2; the surface energy is untested."}, "notes": ["The cut breaks 14.4 Sr–S (3.04 to 3.20 Å) bonds per nm², for the two new faces together.", "The slab is bare and stoichiometric. A learned potential (PET-OMat) chose its cut and starting positions, from which r²SCAN relaxed it, with its middle held. A reconstruction may have been missed.", "The remaining notes are on the crystal's structure and ground state.", "The gap in r²SCAN is typically 20 to 30% too narrow, by our tests."], "structure": {"cell": {"a": 10.241, "b": 6.646, "c": 15.512, "beta": 102.3}, "sites": [["Sr", "4e", 0, 0.0192, 0.25], ["Sr", "8f", 0.1628, 0.4862, 0.5868], ["B", "8f", 0.1386, 0.3967, 0.8649], ["S", "8f", 0.0744, 0.2027, 0.9294], ["S", "8f", 0.111, 0.3416, 0.3923], ["S", "8f", 0.2218, 0.3069, 0.7801]], "relaxed_in": "r²SCAN", "starting_structure": "a measured one from the Crystallography Open Database", "slab": {"atoms": 110, "thickness_A": 23.3, "surface_cell": {"a": 6.65, "b": 16.67, "gamma": 90.0}}}, "values": {"surface_energy_J_per_m2": 0.38, "ionisation_energy_eV": 4.9, "electron_affinity_eV": 2.24, "ionisation_energy_hse06_eV": 5.31, "electron_affinity_hse06_eV": 2.01, "gap_at_face_eV": 2.66, "tensile_surface_stress_averaged_over_directions_N_per_m": 0.2, "outer_atoms_move_out_from_slab_middle_A": {"S": 0.06}}, "ground_state": {"method": "r²SCAN", "program": "dft", "energy_above_hull_meV_per_atom": 0, "magnetic_order": "none"}, "run_times": {"this_property": ["The learned potential PET-OMat, first guess at the structure, which DFT may not use (22 atoms): 11 s on 4 vCPUs (AMD EPYC).", "The learned potential PET-OMat, screening and relaxations of candidate slabs, 3 runs (at most 128 atoms): from 53 s (1 face) to 8.5 min (15 faces) on 16 vCPUs, summing to 11 min.", "r²SCAN relaxation in a fixed cell, 6 runs (cell with vacuum): from 10 s (22 atoms, 9 k-points, 4 steps) to 52 s (110 atoms, 3 k-points, 5 steps) on 16 vCPUs (AMD EPYC), summing to 3.0 min.", "r²SCAN single point, 8 runs: from 9 s (22 atoms, 16 k-points, cell with vacuum) to 70 s (110 atoms, 8 k-points, cell with vacuum) on 16 vCPUs (AMD EPYC), summing to 4.0 min.", "r²SCAN single point, 4 runs: from 15 s (22 atoms, 4 k-points, cell with vacuum) to 31 s (44 atoms, 2 k-points, cell with vacuum) on 4 vCPUs (AMD EPYC), summing to 92 s.", "r²SCAN single point with band energies, 3 runs (cell with vacuum): from 50 s (44 atoms, 16 k-points, bands at 20 k-points) to 2.2 min (110 atoms, 8 k-points, bands at 14 k-points) on 16 vCPUs (AMD EPYC), summing to 4.4 min.", "r²SCAN single point with band energies, 2 runs (22 atoms, bands at 1 k-point): 15 s (15 k-points) and 21 s (30 k-points) on 4 vCPUs (AMD EPYC).", "HSE06 single point with band energies (22 atoms, 30 k-points, bands at 4 k-points): 25 s on 32 vCPUs (AMD EPYC).", "HSE06 single point, 3 runs (cell with vacuum): from 14 s (22 atoms, 4 k-points) to 74 s (66 atoms, 2 k-points) on 16 vCPUs (AMD EPYC), summing to 2.0 min.", "Together these used 6.8 vCPU-hours.", "These runs were for 3 cuts of its faces together."]}}